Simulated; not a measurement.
{"series": "Ions by the loss of Cl from MCpCl3, in the gas", "what_changes": "the central atom, M", "about": "These values are gathered from the members' own records, and the series may have further members that aren't given here. A pair of members is compared in the methods that have both. The methods disagree on it if two put it in opposite orders, each by more than any stated margin, and it's otherwise too close to tell if one is within that margin. Signs are counted likewise. A percentage is null where the mean size is within the margin. Agreement between methods doesn't show that they're right.", "quantities": [{"quantity": "the threshold at 0 K of dissociative attachment, with the electron on what is lost, in eV", "methods_and_checks": ["A threshold is the least energy that an electron has to bring for the parts at rest, with no barrier or resonance calculated, and a negative one means that the step gives out energy. Single points in PySCF, in a triple-zeta basis with diffuse functions (quadruple zeta for CCSD(T)), on ωB97X-D3(BJ) structures, with a shared spin–orbit shift and, unless the value is vertical, zero-point energy. A member may never have been made. Each ion has the lowest form that any start reached. Other isomers weren't searched for, and may lie lower. Thresholds of attachment aren't checked against measurements."], "members": [{"member": "e⁻ + TiCpCl3 → TiCpCl2 + Cl⁻", "ωB97M-V": -0.19, "PBE0-D3(BJ)": 0.03, "r²SCAN-D4": 0.29, "B2GP-PLYP-D3(BJ)": 0.33}, {"member": "e⁻ + ZrCpCl3 → ZrCpCl2 + Cl⁻", "ωB97M-V": 1.11, "PBE0-D3(BJ)": 1.16, "r²SCAN-D4": 1.18, "B2GP-PLYP-D3(BJ)": 1.28}, {"member": "e⁻ + HfCpCl3 → HfCpCl2 + Cl⁻", "ωB97M-V": 1.47, "PBE0-D3(BJ)": 1.47, "r²SCAN-D4": 1.47, "B2GP-PLYP-D3(BJ)": 1.59}, {"member": "e⁻ + SiCpCl3 → SiCpCl2 + Cl⁻", "ωB97M-V": 1.26, "PBE0-D3(BJ)": 1.12, "r²SCAN-D4": 1.06, "B2GP-PLYP-D3(BJ)": 1.19, "CCSD(T)": 1.25}, {"member": "e⁻ + GeCpCl3 → GeCpCl2 + Cl⁻", "ωB97M-V": 0.36, "PBE0-D3(BJ)": 0.34, "r²SCAN-D4": 0.25, "B2GP-PLYP-D3(BJ)": 0.44}, {"member": "e⁻ + SnCpCl3 → SnCpCl2 + Cl⁻", "ωB97M-V": 0.06, "PBE0-D3(BJ)": 0.01, "r²SCAN-D4": -0.09, "B2GP-PLYP-D3(BJ)": 0.08}], "agreement": {"margin": 0.05, "all methods": {"on_each_member's_sign": {"agree": 4, "disagree": 2}, "on_each_pair's_order": {"agree": 12, "disagree": 2, "too_close_to_tell": 1}}, "PBE0-D3(BJ) against ωB97M-V": {"on_each_member's_sign": {"agree": 4, "disagree": 0, "too_close_to_tell": 2}, "on_each_pair's_order": {"agree": 13, "disagree": 0, "too_close_to_tell": 2}, "mean_difference": 0.01, "mean_absolute_difference_as_percent_of_the_mean_size": 10.8, "mean_absolute_difference_in_changes_between_members_as_percent_of_their_mean_size": 16.8}, "r²SCAN-D4 against ωB97M-V": {"on_each_member's_sign": {"agree": 4, "disagree": 2}, "on_each_pair's_order": {"agree": 12, "disagree": 2, "too_close_to_tell": 1}, "mean_difference": 0.015, "mean_absolute_difference_as_percent_of_the_mean_size": 22.7, "mean_absolute_difference_in_changes_between_members_as_percent_of_their_mean_size": 33.0}, "B2GP-PLYP-D3(BJ) against ωB97M-V": {"on_each_member's_sign": {"agree": 5, "disagree": 1}, "on_each_pair's_order": {"agree": 13, "disagree": 2}, "mean_difference": 0.14, "mean_absolute_difference_as_percent_of_the_mean_size": 22.0, "mean_absolute_difference_in_changes_between_members_as_percent_of_their_mean_size": 27.2}}}, {"quantity": "the threshold at 0 K of dissociative ionisation, in eV", "methods_and_checks": ["A threshold is the least energy that an electron has to bring for the parts at rest, with no barrier or resonance calculated, and a negative one means that the step gives out energy. Single points in PySCF, in a triple-zeta basis with diffuse functions (quadruple zeta for CCSD(T)), on ωB97X-D3(BJ) structures, with a shared spin–orbit shift and, unless the value is vertical, zero-point energy. A member may never have been made. Each ion has the lowest form that any start reached. Other isomers weren't searched for, and may lie lower. The check that follows covers only the members that are marked as within it. On 16 measured thresholds of dissociative ionisation (of halomethanes, three hydrides and three carbonyls), ωB97M-V is off by a mean of 0.25 eV (2.1%), which passes the limit of 3% that was set beforehand, as do its trends."], "members": [{"member": "e⁻ + TiCpCl3 → TiCpCl2⁺ + Cl + 2 e⁻", "ωB97M-V": 11.29, "PBE0-D3(BJ)": 11.28, "r²SCAN-D4": 11.4, "B2GP-PLYP-D3(BJ)": 11.33}, {"member": "e⁻ + ZrCpCl3 → ZrCpCl2⁺ + Cl + 2 e⁻", "ωB97M-V": 11.61, "PBE0-D3(BJ)": 11.55, "r²SCAN-D4": 11.64, "B2GP-PLYP-D3(BJ)": 11.65}, {"member": "e⁻ + HfCpCl3 → HfCpCl2⁺ + Cl + 2 e⁻", "ωB97M-V": 11.78, "PBE0-D3(BJ)": 11.73, "r²SCAN-D4": 11.85, "B2GP-PLYP-D3(BJ)": 11.82}, {"member": "e⁻ + SiCpCl3 → SiCpCl2⁺ (rearranged) + Cl + 2 e⁻", "note": "SiCpCl2⁺ has 1 new Si–C contact at a bonding distance (1.92 Å). So this value isn't comparable with an intact ion's.", "ωB97M-V": 11.2, "PBE0-D3(BJ)": 11.08, "r²SCAN-D4": 11.08, "B2GP-PLYP-D3(BJ)": 11.14, "CCSD(T)": 11.27}, {"member": "e⁻ + GeCpCl3 → GeCpCl2⁺ (rearranged) + Cl + 2 e⁻", "note": "GeCpCl2⁺ has 1 new Ge–C contact at a bonding distance (2.02 Å). So this value isn't comparable with an intact ion's.", "ωB97M-V": 11.05, "PBE0-D3(BJ)": 10.91, "r²SCAN-D4": 10.92, "B2GP-PLYP-D3(BJ)": 10.96}, {"member": "e⁻ + SnCpCl3 → SnCpCl2⁺ + Cl + 2 e⁻", "ωB97M-V": 11.03, "PBE0-D3(BJ)": 10.89, "r²SCAN-D4": 10.92, "B2GP-PLYP-D3(BJ)": 10.91}], "agreement": {"margin": 0.05, "all methods": {"on_each_member's_sign": {"agree": 6, "disagree": 0}, "on_each_pair's_order": {"agree": 14, "disagree": 0, "too_close_to_tell": 1}}, "PBE0-D3(BJ) against ωB97M-V": {"on_each_member's_sign": {"agree": 6, "disagree": 0}, "on_each_pair's_order": {"agree": 14, "disagree": 0, "too_close_to_tell": 1}, "mean_difference": -0.0867, "mean_absolute_difference_as_percent_of_the_mean_size": 0.8, "mean_absolute_difference_in_changes_between_members_as_percent_of_their_mean_size": 17.8}, "r²SCAN-D4 against ωB97M-V": {"on_each_member's_sign": {"agree": 6, "disagree": 0}, "on_each_pair's_order": {"agree": 14, "disagree": 0, "too_close_to_tell": 1}, "mean_difference": -0.025, "mean_absolute_difference_as_percent_of_the_mean_size": 0.8, "mean_absolute_difference_in_changes_between_members_as_percent_of_their_mean_size": 34.6}, "B2GP-PLYP-D3(BJ) against ωB97M-V": {"on_each_member's_sign": {"agree": 6, "disagree": 0}, "on_each_pair's_order": {"agree": 14, "disagree": 0, "too_close_to_tell": 1}, "mean_difference": -0.025, "mean_absolute_difference_as_percent_of_the_mean_size": 0.6, "mean_absolute_difference_in_changes_between_members_as_percent_of_their_mean_size": 23.4}}}, {"quantity": "the threshold at 0 K of dissociative attachment, with the electron on what remains, in eV", "methods_and_checks": ["A threshold is the least energy that an electron has to bring for the parts at rest, with no barrier or resonance calculated, and a negative one means that the step gives out energy. Single points in PySCF, in a triple-zeta basis with diffuse functions (quadruple zeta for CCSD(T)), on ωB97X-D3(BJ) structures, with a shared spin–orbit shift and, unless the value is vertical, zero-point energy. A member may never have been made. Each ion has the lowest form that any start reached. Other isomers weren't searched for, and may lie lower. Thresholds of attachment aren't checked against measurements."], "members": [{"member": "e⁻ + TiCpCl3 → TiCpCl2⁻ + Cl", "ωB97M-V": 1.84, "PBE0-D3(BJ)": 2.11, "r²SCAN-D4": 2.5, "B2GP-PLYP-D3(BJ)": 2.51}, {"member": "e⁻ + ZrCpCl3 → ZrCpCl2⁻ + Cl", "note": "The singlet of ZrCpCl2⁻ lies too close to its triplet to be sure of its spin.", "ωB97M-V": 3.78, "PBE0-D3(BJ)": 3.71, "r²SCAN-D4": 3.77, "B2GP-PLYP-D3(BJ)": 3.94}, {"member": "e⁻ + HfCpCl3 → HfCpCl2⁻ + Cl", "note": "The methods disagree on the spin of HfCpCl2⁻: the triplet is lower in r²SCAN-D4, by up to 0.02 eV. The relaxed HfCpCl2⁻ is taken as the singlet in every method.", "ωB97M-V": 4.33, "PBE0-D3(BJ)": 4.32, "r²SCAN-D4": 4.37, "B2GP-PLYP-D3(BJ)": 4.33}, {"member": "e⁻ + SiCpCl3 → SiCpCl2⁻ + Cl", "ωB97M-V": 2.1, "PBE0-D3(BJ)": 2.12, "r²SCAN-D4": 2.17, "B2GP-PLYP-D3(BJ)": 2.11, "CCSD(T)": 2.13}, {"member": "e⁻ + GeCpCl3 → GeCpCl2⁻ + Cl", "ωB97M-V": 0.44, "PBE0-D3(BJ)": 0.5, "r²SCAN-D4": 0.47, "B2GP-PLYP-D3(BJ)": 0.48}, {"member": "e⁻ + SnCpCl3 → SnCpCl2⁻ + Cl", "ωB97M-V": -0.11, "PBE0-D3(BJ)": -0.09, "r²SCAN-D4": -0.11, "B2GP-PLYP-D3(BJ)": -0.21}], "agreement": {"margin": 0.05, "all methods": {"on_each_member's_sign": {"agree": 6, "disagree": 0}, "on_each_pair's_order": {"agree": 14, "disagree": 1}}, "PBE0-D3(BJ) against ωB97M-V": {"on_each_member's_sign": {"agree": 6, "disagree": 0}, "on_each_pair's_order": {"agree": 14, "disagree": 0, "too_close_to_tell": 1}, "mean_difference": 0.0483, "mean_absolute_difference_as_percent_of_the_mean_size": 3.6, "mean_absolute_difference_in_changes_between_members_as_percent_of_their_mean_size": 5.9}, "r²SCAN-D4 against ωB97M-V": {"on_each_member's_sign": {"agree": 6, "disagree": 0}, "on_each_pair's_order": {"agree": 14, "disagree": 1}, "mean_difference": 0.132, "mean_absolute_difference_as_percent_of_the_mean_size": 6.4, "mean_absolute_difference_in_changes_between_members_as_percent_of_their_mean_size": 11.0}, "B2GP-PLYP-D3(BJ) against ωB97M-V": {"on_each_member's_sign": {"agree": 6, "disagree": 0}, "on_each_pair's_order": {"agree": 14, "disagree": 1}, "mean_difference": 0.13, "mean_absolute_difference_as_percent_of_the_mean_size": 7.8, "mean_absolute_difference_in_changes_between_members_as_percent_of_their_mean_size": 13.4}}}]}